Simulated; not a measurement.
{"material": "amorphous SiO₂/largely crystalline HfO₂ with an oxide layer of 75% Na and 25% Ti", "family": "dipole layers between amorphous silica and largely crystalline hafnia", "design": {"dopant": "Ti", "codopant": "Na", "share": 75}, "added_cations_1e14_per_cm2": {"Na": 5.44, "Ti": 1.81}, "method": "Learned potentials made this structure. NEP89 quenched the two films, and PET-MAD relaxed them, and then, with every mass set to 25 u, melted the middle of the stack at 5000 K, held it at 3200 K for 4.5 ps, cooled it to 1400 K in 9 ps and then to 100 K, and relaxed it. r²SCAN at 500 eV (PAW, Γ point, dipole correction) then relaxed it for up to 12 steps, towards 0.12 eV/Å. Atoms tagged 0 stayed where the potentials put them, and those tagged 2 moved as one body. The undoped stacks' and crystalline oxides' values were calculated beforehand in the DFT code, with the same PAW files. A threshold shift is the vacuum step of a blank, which is the same stack with a layer of HfO₂, less this stack's.", "check_against_measurements": "This method missed its check: for six elements, differences between mean shifts were 0.32 V off, where 0.25 was allowed and predicting no change gives 0.44. That supports a large change's direction, and not its size. The other quantities are unchecked. No measured shift was compared for Na. Measured with Ti alone, in other stacks: about +0.25 V for 1 nm of its oxide (Maeng et al., Applied Physics Letters 96, 082905, 2010).", "limits": "There is no silicon channel, gate metal or fixed charge, and the layer was put at the interface by hand. The potentials have no explicit long-range electrostatics. PET-MAD's energies favour large dipoles more than r²SCAN's do, so it probably exaggerates differences between layers. The slab's free faces can set its gap. The melt's height is fixed by an assumed volume for each oxide, which the added thickness mostly repeats.", "note": "This is one small glass. Its step scatters from glass to glass by 0.6 to 1.2 V, depending on the layer, so only the mean of many is a prediction. A state's shares are as the DFT code divides it among the atoms, and another division would give other shares.", "zero_of_the_shifts": "The blank only adds HfO₂ to HfO₂, which should shift nothing, yet its vacuum step lies 0.26 ± 0.05 V from that of the stack with no layer, for an unknown cause. So the zero of these shifts is unsure by about that much, and those from the blank were mostly more negative than the measured ones.", "threshold_shift_of_all_cells_V": {"mean": -1.309, "standard_error": 0.075, "cells": 128, "mean_from_the_stack_with_no_layer": -1.045}, "r2SCAN": {"vacuum_step_hafnia_less_silica_eV": -0.561, "slab_gap_eV": 2.801, "highest_filled_state_shares": {"Si": 0.04, "O": 0.93, "Hf": 0.0, "Na": 0.02, "Ti": 0.0}, "lowest_empty_state_shares": {"Si": 0.02, "O": 0.19, "Hf": 0.0, "Na": 0.01, "Ti": 0.78}, "threshold_shift_V": -0.835, "largest_force_left_eV_per_angstrom": 0.103, "dopants": {"Na": {"effective_coordination_number": 3.54, "oxygen_bond_angstrom": 2.336, "share_of_its_oxygens_on_Si": 0.6, "share_of_its_oxygens_on_Hf": 0.55}, "Ti": {"effective_coordination_number": 4.31, "oxygen_bond_angstrom": 1.862, "share_of_its_oxygens_on_Si": 0.88, "share_of_its_oxygens_on_Hf": 0.0}}, "Si_O_Si_bridges": 39, "oxygens_on_one_Si": 18, "O_O_bonds": 0}, "structure_from_the_learned_potentials": {"cell_angstrom": [10.5, 10.5, 28.0], "elements": "Si O O Si O O O O O O O O O O Si O O O O Si O Si O Si O O O Si O O Si O Si Si O O O O O Si O O Si Si Si Si Si O O O O O O Si Si O O O Si Si Si Si O O O O O O Si Si O O O O Hf O O Hf Hf O O Hf O O O O O Hf Hf O O Hf Hf O O Hf O O O O O Hf O O O Hf Hf Hf O O Hf O O O Hf O O O O O O O O Hf O Hf Hf Hf Hf O O O O O O O O Hf Hf Hf Hf O O O Na O Na O Na O Na Na O Ti O Ti O Na O", "tags": "100111110011010010000000101011011001100100010100000110010011110011111001221221222221111112221121211121212221121212221122112211212111221212221111111111111111111", "positions_angstrom": [[4.653, 5.163, 9.592], [6.033, 1.217, 6.134], [3.886, 8.082, 8.45], [1.262, 5.853, 15.467], [1.811, 0.595, 11.875], [1.374, 5.772, 11.631], [9.835, 0.765, 9.65], [7.176, 5.071, 11.867], [4.447, 2.524, 7.86], [1.002, 2.716, 5.097], [1.245, 5.155, 16.998], [0.471, 2.719, 10.828], [8.086, 0.843, 7.82], [1.553, 7.548, 9.608], [3.244, 1.565, 8.39], [6.092, 9.52, 7.666], [2.982, 5.309, 9.563], [9.304, 9.105, 7.869], [6.905, 5.936, 5.862], [1.547, 9.244, 5.701], [5.449, 5.414, 8.113], [9.769, 4.477, 8.33], [0.288, 3.91, 7.23], [2.596, 6.413, 5.824], [7.888, 9.629, 10.05], [10.462, 9.365, 5.422], [8.324, 2.335, 11.344], [6.982, 0.121, 6.836], [5.155, 6.137, 13.157], [5.025, 3.8, 10.268], [2.14, 1.703, 5.712], [2.36, 3.129, 12.318], [6.081, 6.364, 11.9], [4.805, 9.402, 8.637], [7.857, 9.764, 5.768], [9.021, 3.269, 9.088], [2.792, 9.055, 13.291], [8.753, 5.523, 7.64], [1.642, 5.239, 5.226], [5.8, 0.827, 13.333], [5.622, 3.816, 5.961], [9.032, 7.354, 5.805], [8.516, 5.862, 6.076], [9.508, 2.241, 10.286], [4.952, 2.414, 6.31], [1.923, 2.042, 11.185], [9.152, 8.893, 6.233], [4.192, 6.049, 5.804], [2.104, 0.169, 5.16], [2.278, 7.878, 5.119], [9.487, 4.816, 5.214], [2.812, 1.948, 9.867], [4.253, 0.894, 12.734], [5.515, 5.344, 6.477], [2.284, 7.912, 8.201], [5.321, 9.473, 10.176], [2.138, 6.531, 7.379], [2.01, 1.713, 7.348], [8.8, 10.275, 8.892], [2.832, 0.164, 13.105], [1.552, 5.94, 10.004], [8.126, 4.068, 15.966], [3.814, 0.082, 8.228], [1.738, 9.137, 7.304], [0.216, 5.257, 9.394], [6.439, 2.343, 13.26], [5.189, 6.4, 10.513], [6.64, 10.367, 12.303], [6.673, 9.286, 11.097], [0.465, 4.179, 5.639], [3.65, 2.209, 5.362], [6.864, 7.818, 11.742], [7.368, 10.113, 22.836], [2.12, 3.102, 22.854], [7.245, 8.205, 18.696], [2.12, 10.106, 22.842], [4.563, 6.599, 22.903], [2.611, 8.482, 18.787], [5.992, 3.102, 21.362], [9.807, 3.106, 22.9], [7.367, 3.109, 22.83], [0.747, 10.107, 21.37], [9.809, 6.609, 22.894], [3.757, 1.564, 17.016], [1.077, 10.142, 19.198], [0.144, 9.821, 15.492], [3.541, 3.125, 19.076], [4.938, 3.102, 17.578], [7.54, 4.907, 18.8], [2.12, 6.609, 22.852], [4.563, 3.097, 22.898], [0.749, 3.108, 21.379], [2.538, 4.985, 18.664], [7.745, 4.507, 14.485], [10.132, 4.857, 21.084], [5.084, 10.287, 16.704], [2.156, 8.354, 20.89], [8.671, 3.173, 19.068], [9.046, 8.616, 17.722], [1.054, 1.454, 17.22], [7.404, 8.356, 20.885], [10.186, 6.764, 17.645], [10.131, 8.358, 21.078], [2.412, 6.916, 15.057], [2.159, 4.859, 20.897], [8.662, 8.357, 22.467], [3.412, 1.349, 22.475], [7.419, 1.44, 18.837], [3.7, 10.174, 18.817], [7.406, 4.864, 20.881], [2.502, 1.362, 18.731], [4.563, 10.099, 22.9], [3.486, 6.742, 18.667], [9.809, 10.107, 22.893], [8.659, 1.357, 22.464], [7.403, 1.358, 20.878], [9.148, 0.98, 17.987], [6.208, 6.49, 19.209], [10.131, 1.36, 21.08], [4.876, 1.35, 21.079], [5.628, 0.194, 14.817], [6.751, 4.176, 16.91], [4.881, 4.853, 21.088], [3.412, 8.349, 22.476], [6.175, 3.166, 19.255], [1.944, 8.961, 15.189], [8.659, 4.857, 22.467], [10.442, 10.041, 17.43], [5.994, 10.103, 21.368], [1.005, 3.226, 19.162], [6.267, 1.428, 17.242], [9.067, 2.741, 15.916], [2.156, 1.362, 20.89], [4.88, 8.351, 21.085], [8.655, 6.56, 18.948], [7.369, 6.608, 22.846], [6.102, 8.61, 17.12], [0.75, 6.608, 21.376], [5.998, 6.603, 21.373], [3.415, 4.85, 22.48], [10.111, 2.853, 17.735], [3.421, 9.166, 16.436], [6.626, 10.102, 19.276], [3.822, 4.596, 16.993], [2.417, 2.611, 15.505], [9.741, 3.801, 12.929], [4.608, 6.649, 16.057], [2.2, 0.615, 14.511], [10.219, 1.237, 14.416], [1.398, 4.606, 14.41], [6.712, 2.818, 9.45], [4.626, 3.729, 12.46], [9.062, 4.891, 17.124], [0.911, 4.302, 12.67], [10.383, 6.678, 15.56], [7.814, 3.672, 12.794], [0.936, 6.484, 19.232], [3.18, 6.975, 12.723], [1.177, 8.296, 17.332]]}, "structure_after_r2SCAN": {"cell_angstrom": [10.5, 10.5, 28.0], "elements": "Si O O Si O O O O O O O O O O Si O O O O Si O Si O Si O O O Si O O Si O Si Si O O O O O Si O O Si Si Si Si Si O O O O O O Si Si O O O Si Si Si Si O O O O O O Si Si O O O O Hf O O Hf Hf O O Hf O O O O O Hf Hf O O Hf Hf O O Hf O O O O O Hf O O O Hf Hf Hf O O Hf O O O Hf O O O O O O O O Hf O Hf Hf Hf Hf O O O O O O O O Hf Hf Hf Hf O O O Na O Na O Na O Na Na O Ti O Ti O Na O", "tags": "100111110011010010000000101011011001100100010100000110010011110011111001221221222221111112221121211121212221121212221122112211212111221212221111111111111111111", "positions_angstrom": [[4.666, 5.216, 9.588], [6.033, 1.217, 6.134], [3.886, 8.082, 8.45], [1.632, 6.156, 15.44], [1.891, 0.681, 11.93], [1.373, 5.876, 11.621], [9.856, 0.76, 9.637], [7.376, 5.169, 11.629], [4.447, 2.524, 7.86], [1.002, 2.716, 5.097], [1.359, 5.389, 16.921], [0.529, 2.727, 10.758], [8.086, 0.843, 7.82], [1.519, 7.586, 9.588], [3.244, 1.565, 8.39], [6.092, 9.52, 7.666], [2.998, 5.388, 9.582], [9.304, 9.105, 7.869], [6.905, 5.936, 5.862], [1.547, 9.244, 5.701], [5.449, 5.414, 8.113], [9.769, 4.477, 8.33], [0.288, 3.91, 7.23], [2.596, 6.413, 5.824], [7.911, 9.62, 10.027], [10.462, 9.365, 5.422], [8.416, 2.389, 11.346], [6.982, 0.121, 6.836], [5.268, 5.981, 12.991], [5.024, 3.861, 10.285], [2.14, 1.703, 5.712], [2.388, 3.223, 12.314], [6.188, 6.371, 11.777], [4.805, 9.402, 8.637], [7.857, 9.764, 5.768], [9.04, 3.251, 9.063], [2.934, 9.119, 13.237], [8.753, 5.523, 7.64], [1.642, 5.239, 5.226], [5.922, 0.981, 13.22], [5.622, 3.816, 5.961], [9.032, 7.354, 5.805], [8.516, 5.862, 6.076], [9.566, 2.244, 10.259], [4.952, 2.414, 6.31], [1.968, 2.105, 11.191], [9.152, 8.893, 6.233], [4.192, 6.049, 5.804], [2.104, 0.169, 5.16], [2.278, 7.878, 5.119], [9.487, 4.816, 5.214], [2.857, 1.965, 9.873], [4.397, 0.984, 12.581], [5.515, 5.344, 6.477], [2.284, 7.912, 8.201], [5.338, 9.503, 10.171], [2.138, 6.531, 7.379], [2.01, 1.713, 7.348], [8.812, 10.282, 8.882], [3.017, 0.224, 13.053], [1.546, 5.988, 9.996], [8.334, 4.68, 15.797], [3.814, 0.082, 8.228], [1.738, 9.137, 7.304], [0.227, 5.262, 9.389], [6.533, 2.51, 13.151], [5.3, 6.478, 10.401], [6.745, 10.463, 12.239], [6.7, 9.33, 11.08], [0.465, 4.179, 5.639], [3.65, 2.209, 5.362], [6.878, 7.878, 11.76], [7.772, 10.636, 22.704], [2.524, 3.625, 22.721], [7.61, 8.747, 18.597], [2.524, 10.629, 22.709], [4.968, 7.122, 22.77], [2.998, 8.997, 18.618], [6.397, 3.625, 21.23], [10.212, 3.629, 22.767], [7.772, 3.632, 22.697], [1.152, 10.63, 21.237], [10.213, 7.132, 22.761], [4.058, 2.054, 16.876], [1.483, 10.663, 19.064], [0.416, 10.243, 15.419], [3.927, 3.593, 19.004], [5.242, 3.583, 17.453], [7.846, 5.474, 18.631], [2.524, 7.132, 22.72], [4.968, 3.62, 22.765], [1.154, 3.631, 21.246], [2.842, 5.44, 18.579], [7.854, 4.816, 14.275], [10.537, 5.38, 20.952], [5.316, 10.732, 16.673], [2.56, 8.877, 20.758], [9.064, 3.804, 18.777], [9.367, 9.134, 17.618], [1.411, 1.944, 17.078], [7.809, 8.879, 20.752], [10.463, 7.296, 17.55], [10.535, 8.881, 20.946], [2.913, 7.097, 15.181], [2.563, 5.382, 20.764], [9.067, 8.88, 22.334], [3.816, 1.872, 22.343], [7.786, 1.996, 18.681], [4.115, 10.7, 18.69], [7.81, 5.387, 20.748], [2.857, 1.865, 18.62], [4.967, 10.622, 22.768], [3.79, 7.216, 18.568], [10.213, 10.63, 22.76], [9.063, 1.88, 22.332], [7.807, 1.88, 20.746], [9.5, 1.536, 17.815], [6.543, 7.025, 19.051], [10.536, 1.883, 20.948], [5.28, 1.873, 20.946], [5.807, 0.46, 14.738], [6.982, 4.647, 16.761], [5.286, 5.376, 20.955], [3.816, 8.872, 22.343], [6.554, 3.696, 19.111], [2.147, 9.138, 15.2], [9.064, 5.38, 22.335], [10.774, 10.566, 17.327], [6.398, 10.626, 21.235], [1.398, 3.681, 19.067], [6.567, 1.876, 17.134], [9.418, 3.458, 15.839], [2.56, 1.884, 20.758], [5.284, 8.874, 20.952], [9.03, 7.075, 18.928], [7.774, 7.131, 22.714], [6.397, 9.103, 17.066], [1.154, 7.13, 21.243], [6.403, 7.126, 21.24], [3.819, 5.373, 22.348], [10.562, 3.398, 17.548], [3.672, 9.485, 16.469], [7.037, 10.643, 19.154], [4.056, 5.058, 16.931], [2.69, 2.762, 15.253], [9.868, 3.825, 12.944], [4.944, 7.164, 16.389], [2.604, 0.69, 14.522], [10.055, 1.554, 14.312], [1.602, 4.922, 14.356], [6.75, 2.884, 9.546], [4.661, 3.798, 12.462], [9.069, 5.818, 16.763], [0.998, 4.443, 12.703], [10.957, 7.28, 15.426], [7.911, 3.819, 12.694], [1.258, 6.922, 19.073], [3.363, 7.012, 12.852], [1.449, 8.787, 17.289]]}, "run_times": ["melt and quench of 2 cells with the learned potential PET-MAD, 64 runs (159 atoms): 2,550 to 6,234 s each on 4 vCPUs (AMD EPYC, Intel Xeon).", "r²SCAN relaxation, 128 runs (159 atoms): 99 to 938 s each on 16 vCPUs (AMD EPYC, Intel Xeon).", "HSE06 single point, 4 runs (159 atoms): 542 to 815 s each on 16 vCPUs (AMD EPYC, Intel Xeon)."]}